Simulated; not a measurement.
{"fragment": "N", "formula": "N", "face": "Mo(321)", "about": "Part of a network of reactions for the thermal atomic layer deposition of Mo on itself. The slab was cut from the crystal at rev-vdW-DF2's lattice (a = 3.149 Å), and is 8.2 Å thick, with its lowest 45% of atoms held. It has narrow (110) terraces, between close-packed steps. In rev-vdW-DF2's tests of this slab with Cl, CO and an adatom, a finer k-mesh than the energies' moved an energy of adsorption by up to 0.02 eV (0.9%), a wider cell (where the site was the same) by 0.010 eV (0.5%), and more held layers by 0.007 eV (0.4%), where the percentages are of those energies' mean size.", "method": "Plane-wave PAW DFT. rev-vdW-DF2 made the structures and vibrations, from starts that learned potentials proposed, and r²SCAN+rVV10, optB88-vdW and RPBE are single points on those structures. optB88-vdW is close kin to rev-vdW-DF2, so their agreement shows little, and RPBE has no dispersion, so it binds large fragments too weakly. A star marks what is adsorbed. Each fragment is alone in its cell on a clean face, where a film that grows is crowded and rough. Energies are electronic, with no zero-point energy unless they say so. The slab is Mo66, with its lowest 30 atoms held, in a cell of 1.11 nm² by 22.5 Å, with a dipole correction. Its k-mesh is 2×2 shifted for structures and 3×3 for energies, which are extrapolated from a Gaussian smearing of 0.2 eV. Each energy had a search for lower electronic states. rev-vdW-DF2's also tested for a magnet, and the other methods have spin only where it found one. Free molecules and solids were relaxed in rev-vdW-DF2 too, in cells and meshes of their own, and each method has one cutoff for them and the slab. Atoms count as bonded within 1.22 times the sum of their covalent radii plus 0.1 Å, and hollows of different stacking aren't told apart. Wavenumbers are with the slab held still, so by the reduced mass the stretch of a bond to one of its atoms is too low, by up to about half where that atom is much the lighter.", "search": "The learned potential PET-MAD relaxed 32 starts, which were made by docking it at random sites. Another learned potential relaxed 48 more starts. DFT relaxed 3 of the proposed structures.", "known_errors": ["Against 9 binding energies of H, O and small molecules on Ru, Rh and Ir, derived from measurements, the mean absolute error was 0.33 eV (29% of the mean size) in rev-vdW-DF2, 0.49 (43%) in r²SCAN+rVV10, 0.33 (29%) in optB88-vdW and 0.29 (25%) in RPBE. In rev-vdW-DF2, all of them were too strong. RPBE's error is mostly that of NH₃ and two alkanes, which it binds too weakly or not at all. In rev-vdW-DF2, 7 differences between them of over 0.2 eV (0.61 on average) were 25% off, and 100% had the right sign. So rev-vdW-DF2 missed our pass mark (0.2 eV and 25%, with differences under 50% off and 85% right in sign). Trends between faces are barely tested. No measured case had a halogen, a precursor or a large ligand, or was on Mo or a compound.", "A random 75 early fragments were searched again, about three times as hard and from another seed. In rev-vdW-DF2 that found a state over 0.1 eV lower (3% of a mean formation energy) in 6 of them, by at most 0.8 eV. The larger ones among them had had about 50 to 65 starts on PET-MAD, where later ones have 112."], "formation_energy_eV": {"reaction": "NH3(g) → N* + 1.5 H2(g)", "rev-vdW-DF2": -0.85, "r²SCAN+rVV10": -0.86, "optB88-vdW": -0.89, "RPBE": -0.5, "range": "0.39 eV, 50% of their mean size (0.04 eV without RPBE)", "signs": "agree"}, "in_rev-vdW-DF2": {"bonded": "N to 3 Mo", "bonds_to_the_slab_Å": {"N1–Mo(s)": [1.97, 1.97, 2.03]}, "bader_charge_e": -1.22, "work_function_eV": {"clean": 4.45, "with_it": 4.59}, "d_band_centre_of_the_bonded_atoms_when_clean_eV": -0.17, "largest_move_of_a_slab_atom_Å": 0.25, "wavenumbers_cm-1": "336 425 543", "poses_and_their_eV_above_it_on_the_structures_mesh": [["N to 3 Mo", 0.0], ["N to 4 Mo", 0.04], ["N to 3 Mo", 0.17]], "structure_Å": "N1 0.00 0.00 0.85; Mo(s) -1.13 -0.76 -0.66; Mo(s) -0.25 1.80 0.09; Mo(s) 1.75 -0.36 0.03"}, "run_times": ["a search for a fragment's poses with the learned potential PET-MAD (67 atoms): 57 s on 16 vCPUs (AMD EPYC).", "relaxations with a learned potential, and not DFT (67 atoms): 2 s on one shared H100.", "rev-vdW-DF2 relaxation of a slab, 4 runs (66 to 67 atoms): 29 to 100 s each on 16 vCPUs (AMD EPYC, Intel Xeon).", "rev-vdW-DF2 single point on a slab, with a search for lower electronic states, 4 runs (66 to 67 atoms): 15 to 445 s each on 16 vCPUs (AMD EPYC).", "r²SCAN+rVV10 single point on a slab, with a search for lower electronic states, 2 runs (66 to 67 atoms): 109 to 117 s each on 16 vCPUs (AMD EPYC).", "optB88-vdW single point on a slab, with a search for lower electronic states, 2 runs (66 to 67 atoms): 31 to 65 s each on 16 vCPUs (AMD EPYC).", "RPBE single point on a slab, with a search for lower electronic states, 2 runs (66 to 67 atoms): 29 to 63 s each on 16 vCPUs (AMD EPYC).", "rev-vdW-DF2 force constants of an adsorbate by finite differences in the DFT code (67 atoms): 111 s on 16 vCPUs (Intel Xeon)."]}